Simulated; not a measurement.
{"formula": "KLiBaH4", "space_group": "Cmcm", "property": "refractive index and optical absorption", "method": {"name": "r²SCAN by independent particles, moved to HSE06's gap, without excitons, local fields, phonons or spin–orbit coupling", "program": "dft", "known_error": "In our tests on 54 crystals with direct gaps over 1.2 eV, it missed the refractive index measured below the gap by 3% on average, while Abbe numbers were about a quarter too high, and absorption near the edge was often only half the measured."}, "notes": ["The onsets share the error of HSE06's gap. In our tests on 150 semiconductors to which it gave 1 to 4 eV, HSE06 missed the measured gap by 0.3 eV on average, and was up to about 1 eV too narrow in ionic ones.", "Coordinates of k are in the reciprocal axes of the conventional cell.", "The remaining notes are on the crystal's structure and ground state.", "The gap in r²SCAN is typically 20 to 30% too narrow, by our tests."], "structure": {"cell": {"a": 5.65, "b": 14.051, "c": 5.612}, "sites": [["K", "4c", 0, 0.1085, 0.25], ["Li", "4c", 0, 0.7593, 0.25], ["Ba", "4c", 0, 0.3772, 0.25], ["H", "4c", 0, 0.575, 0.25], ["H", "4c", 0, 0.9057, 0.25], ["H", "8d", 0.25, 0.25, 0]], "relaxed_in": "r²SCAN", "starting_structure": "a calculated one from the Alexandria database"}, "values": {"refractive_index_at_long_wavelengths": 1.83, "electronic_permittivity": 3.34, "refractive_index_at_589_nm": 1.89, "refractive_index_at_589_nm_by_polarisation": {"along a": 1.89, "along b": 1.9, "along c": 1.88}, "birefringence_at_long_wavelengths": 0.022, "birefringence_at_589_nm": 0.026, "abbe_number": 19, "onset_of_direct_absorption_at_1_per_μm_eV": 4.43, "onset_above_band_gap_eV": 0.52, "onset_of_direct_absorption_at_10_per_μm_eV": 4.76, "direct_absorption_at_589_nm_per_μm": 0, "efficiency_of_an_ideal_solar_cell_0.5_μm_thick_by_direct_absorption_percent": 0.0}, "ground_state": {"method": "r²SCAN", "program": "dft", "energy_above_hull_meV_per_atom": 34, "magnetic_order": "none"}, "notes_on_the_results": {"notes": ["Every transition is moved up by 0.52 eV, which makes the least direct gap 4.37 eV, as in HSE06. The band gap in HSE06 is 3.91 eV, and without phonons nothing is absorbed between the two.", "The transition across r²SCAN's least direct gap, at the zone-boundary point k = (0, 1, 0), is weak: its Kane energy 2|p|²/m is 0.88 eV, as a mean over polarisations (2.7 along a, 0.00 along b and 0.00 along c). The first transition at that point whose mean Kane energy is 1 eV or more lies 1.23 eV higher.", "Some polarisation reaches 1 per μm at 4.38 eV, and at 4.61 eV all of them do, a spread of 0.23 eV. By axis, it is first reached at 4.38 eV along a, 4.61 eV along b and 4.48 eV along c.", "Up to 11 eV, the mean ε₂, smoothed by 0.1 eV, has a peak of 5.9 at 6.2 eV."]}, "run_times": {"this_property": ["HSE06 single point with band energies (14 atoms, 32 k-points, bands at 7 k-points): 12 s on 16 vCPUs (Intel Xeon).", "r²SCAN single point with independent-particle optics (14 atoms, 72 k-points, 36-point k-mesh for the optics, 83 bands, k·p interpolation between the k-points): 36 s on 4 vCPUs (Intel Xeon).", "r²SCAN single point with independent-particle optics (14 atoms, 72 k-points, 1 k-point for the optics, 36 empty bands): 13 s on 4 vCPUs (Intel Xeon).", "Together these used 6.5 vCPU-minutes."]}}